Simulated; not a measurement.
{"material": "ZrSSe (S–Zr–Se from the bottom) on SnS₂, antiparallel", "series": ["One layer on SnS₂, antiparallel, on a common lattice: the upper layer changes", "ZrSSe (S–Zr–Se from the bottom) on one layer, antiparallel, on a common lattice: the lower layer changes"], "method": "Plane-wave PAW DFT in VASP, with static nuclei and a dipole correction, for a free-standing stack. It's relaxed in r²SCAN+rVV10 at 380 eV and 12×12 k-points, and again in each of rev-vdW-DF2, optB86b-vdW and LDA, on that method's own lattice. The layers are strained to one lattice, at which their tensions cancel, so there is no moiré. HSE06-D3(BJ) gives single points on the r²SCAN+rVV10 structures, at 350 eV and 9×9 k-points. Levels are generalised Kohn–Sham ones, on the mesh and the lines of symmetry, or for HSE06 on its mesh and at the main method's edges and valleys. Spin–orbit coupling is left out unless it's named, and starts with spin were tried in r²SCAN+rVV10. Each layer's type of structure is assumed, and it may never have been made in that form. The whole upper layer is shifted along the cell's long diagonal, and at each shift only its mean place in the plane is held. Each stacking keeps its symmetry, which in the hollows is threefold. Barriers and stresses are read from a Fourier series through those energies and slopes. Real bilayers switch by moving their walls, so the barrier gives no coercive field. The FFT grids are set by hand, so that compared runs share them, and VASP warns wherever one is under its accurate size.", "definitions": "In the eclipsed stacking the facing anions lie over each other, and the hollow ones are a third and two thirds of the cell's long diagonal from it. A stacking's letters are its planes' sites from the bottom, with capitals for the anions and a space between layers. Two layers are parallel if the sites run the same way from the first plane of each to its second. The binding energy is against the layers alone on the same lattice, per area of one interface, and a spacing is between the facing planes of atoms. The potential's step is the electrostatic potential in the vacuum above less that below, and so is positive where the dipole points up. An electron's vacuum level is that much higher below than above. The polarisation is the dipole per area, which is ε₀ times the step. The moved electrons are those that cross the middle of a gap as the layers are put together.", "known_errors": ["Against measurements, r²SCAN+rVV10's mean absolute error, as a share of their mean, is 16% for the steps of BN's and four dichalcogenides' parallel stacks of 2 to 6 layers (chiefly Wang et al., arXiv:2108.07659, and Cao et al., arXiv:2407.20303; 14 values, mostly too low; 18% in changes between like cases, with 13 of 16 the right way; mark met); 2.8% for a BN bilayer's steps up to 1.7 GPa (arXiv:2609.30491; 5 values, mostly too high; 13% in changes between like cases, with 10 of 10 the right way; mark met); 6% for the splittings at K between the layers of WSe₂ (2 values; 36% in changes between like cases, with 1 of 1 the right way; mark met); 7% for bilayers' shear modes (10 values, mostly too low; 29% in changes between like cases, with 4 of 4 the right way; mark met); 6% for their breathing modes (7 values, mostly too low; 48% in changes between like cases, with 5 of 5 the right way; mark met); 51% for a shear wall's width in WS₂ (Weston et al., arXiv:1911.12664, who don't define it; 1 value, too high; mark missed); 0.3% for hexagonal layers' lattice constants, against their bulk crystals' (11 values, mostly too high; 2.2% in changes between like cases, with 53 of 53 the right way; mark met); 1.6% for the distances between layers' middles, against their bulk crystals' (13 values, mostly too high; 3.4% in changes between like cases, with 67 of 67 the right way; mark met). The marks are our own, and were set beforehand.", "Barriers and binding energies weren't checked against measurements. In an early sample of these bilayers, the bridge's energy differs from the RPA's by 6% (40 cases, and 30% at worst) in r²SCAN+rVV10, and by 77% (40 cases, mostly above, and 124% at worst) in HSE06-D3(BJ). Neither the RPA nor HSE06-D3(BJ) has its own spacings, on which that energy depends steeply.", "The LDA has no long-range dispersion. Its binding energies in an early sample of bilayers differ from r²SCAN+rVV10's by 34% (144 cases, mostly below, and 50% at worst).", "In an early sample, Quantum ESPRESSO differs from VASP by 7% (47 cases, mostly below, and at worst −9.9 against +1.9 mV) in the step, and 11% (56 cases, mostly below, and 18% at worst) in the bridge's energy. Each such percentage is the sum of the differences' sizes over the sum of the values'. A later case can differ by more than the sample's worst.", "A Janus layer's own step differs between the codes through Quantum ESPRESSO's potentials, which were made for PBE. In one MoSSe layer its step is 11% under VASP's with PseudoDojo's and 5% over with SG15's, while harder potentials move VASP's by under 2%.", "Band edges and gaps weren't checked against measurements. These methods' gaps, HSE06's included, are usually under a free layer's quasiparticle gap."], "layers_from_the_bottom": [{"layer": "SnS₂", "structure": "octahedral (T)", "r²SCAN+rVV10": {"own_lattice_constant_A": 3.655, "strain_percent": 1.02, "size_of_its_own_step_V": 0.0}}, {"layer": "ZrSSe (S–Zr–Se from the bottom)", "structure": "octahedral (T)", "r²SCAN+rVV10": {"own_lattice_constant_A": 3.733, "strain_percent": -1.09, "size_of_its_own_step_V": 0.051}}], "symmetry": "The two hollow stackings aren't related by symmetry, so they can differ in energy, and their dipoles needn't be opposite.", "lattice_constant_A": {"r²SCAN+rVV10": 3.692, "rev-vdW-DF2": 3.694, "optB86b-vdW": 3.688, "LDA": 3.638}, "binding_energy_in_the_lower_hollow_meV_per_A2": {"r²SCAN+rVV10": 16.36, "LDA": 11.92}, "stackings": {"first hollow": {"sites": "AbC AcB", "spacing_A": {"r²SCAN+rVV10": 3.105, "rev-vdW-DF2": 3.011, "optB86b-vdW": 3.018, "LDA": 2.891}, "potential's_step_mV": {"r²SCAN+rVV10": -17.9, "rev-vdW-DF2": 31.7, "optB86b-vdW": 33.4, "LDA": 9.4, "HSE06-D3(BJ)": -8.7}, "upward_force_left_on_the_upper_layer_eV_per_A_per_cell": {"HSE06-D3(BJ)": -0.097}, "electrons_moved_up_1e12_per_cm2": {"r²SCAN+rVV10": [-1.16]}, "shear_mode_of_rigid_layers_per_cm": {"r²SCAN+rVV10": 14.3, "rev-vdW-DF2": 14.4, "optB86b-vdW": 14.4, "LDA": 13.5}, "breathing_mode_of_rigid_layers_per_cm": {"r²SCAN+rVV10": 32.2, "rev-vdW-DF2": 33.2, "optB86b-vdW": 33.1, "LDA": 33.8}, "gap_eV": {"r²SCAN+rVV10": 0.785, "rev-vdW-DF2": 0.411, "optB86b-vdW": 0.416, "LDA": 0.262, "HSE06": 1.197}, "valence_and_conduction_edges_against_the_vacuum_above_eV": {"r²SCAN+rVV10": [-6.162, -5.377], "rev-vdW-DF2": [-5.969, -5.558], "optB86b-vdW": [-5.92, -5.504], "LDA": [-5.891, -5.63], "HSE06": [-6.375, -5.178]}, "their_places": {"r²SCAN+rVV10": ["Γ, with 0% and 100% on the layers from the bottom", "M, with 45% and 55% on the layers from the bottom"], "rev-vdW-DF2 with spin–orbit coupling": ["Γ, with 0% and 100% on the layers from the bottom", "M, with 53% and 47% on the layers from the bottom"], "HSE06": ["Γ, with 0% and 100% on the layers from the bottom", "M, with 38% and 62% on the layers from the bottom"]}}, "second hollow": {"sites": "AbC BaC", "energy_over_the_first_hollow_meV_per_cell": {"r²SCAN+rVV10": -13.29, "optB86b-vdW": -15.19, "LDA": -24.69, "HSE06-D3(BJ)": -18.13}, "spacing_A": {"r²SCAN+rVV10": 3.021, "rev-vdW-DF2": 2.927, "optB86b-vdW": 2.937, "LDA": 2.775}, "potential's_step_mV": {"r²SCAN+rVV10": -55.3, "rev-vdW-DF2": -22.6, "optB86b-vdW": -21.6, "LDA": -67.9, "HSE06-D3(BJ)": -32.2}, "upward_force_left_on_the_upper_layer_eV_per_A_per_cell": {"HSE06-D3(BJ)": -0.098}, "electrons_moved_up_1e12_per_cm2": {"r²SCAN+rVV10": [-0.3]}, "shear_mode_of_rigid_layers_per_cm": {"r²SCAN+rVV10": 18.2, "rev-vdW-DF2": 18.7, "optB86b-vdW": 18.5, "LDA": 20.3}, "breathing_mode_of_rigid_layers_per_cm": {"r²SCAN+rVV10": 34.3, "rev-vdW-DF2": 35.7, "optB86b-vdW": 35.1, "LDA": 38.8}, "gap_eV": {"r²SCAN+rVV10": 0.877, "rev-vdW-DF2": 0.464, "optB86b-vdW": 0.479, "LDA": 0.39, "HSE06": 1.313}, "valence_and_conduction_edges_against_the_vacuum_above_eV": {"r²SCAN+rVV10": [-6.17, -5.293], "rev-vdW-DF2": [-5.979, -5.515], "optB86b-vdW": [-5.929, -5.45], "LDA": [-5.908, -5.518], "HSE06": [-6.381, -5.068]}, "their_places": {"r²SCAN+rVV10": ["Γ, with 0% and 100% on the layers from the bottom", "M, with 95% and 5% on the layers from the bottom"], "rev-vdW-DF2 with spin–orbit coupling": ["Γ, with 0% and 100% on the layers from the bottom", "M, with 98% and 2% on the layers from the bottom"], "HSE06": ["Γ, with 0% and 100% on the layers from the bottom", "M, with 10% and 90% on the layers from the bottom"]}}, "bridge": {"sites": "midway between the hollows", "energy_over_the_first_hollow_meV_per_cell": {"r²SCAN+rVV10": 7.55, "LDA": 2.39, "HSE06-D3(BJ)": 12.17}, "spacing_A": {"r²SCAN+rVV10": 3.16, "LDA": 2.934}, "potential's_step_mV": {"r²SCAN+rVV10": -55.5, "LDA": -62.2, "HSE06-D3(BJ)": -36.9}, "upward_force_left_on_the_upper_layer_eV_per_A_per_cell": {"HSE06-D3(BJ)": -0.092}}, "eclipsed": {"sites": "AbC CbA", "energy_over_the_first_hollow_meV_per_cell": {"r²SCAN+rVV10": 62.58, "optB86b-vdW": 63.76, "LDA": 50.2, "HSE06-D3(BJ)": 98.46}, "spacing_A": {"r²SCAN+rVV10": 3.657, "rev-vdW-DF2": 3.543, "optB86b-vdW": 3.545, "LDA": 3.447}, "potential's_step_mV": {"r²SCAN+rVV10": -125.0, "rev-vdW-DF2": -108.6, "optB86b-vdW": -103.5, "LDA": -174.1, "HSE06-D3(BJ)": -98.2}, "upward_force_left_on_the_upper_layer_eV_per_A_per_cell": {"HSE06-D3(BJ)": -0.08}}}, "sliding_between_the_hollows": {"change_in_the_step_from_the_first_to_the_second_mV": {"r²SCAN+rVV10": -37.4, "rev-vdW-DF2": -54.3, "optB86b-vdW": -55.1, "LDA": -77.3, "HSE06-D3(BJ)": -23.5}, "half_the_change_in_polarisation_pC_per_m": {"r²SCAN+rVV10": 0.166, "rev-vdW-DF2": 0.24, "optB86b-vdW": 0.244, "LDA": 0.342, "HSE06-D3(BJ)": 0.104}, "methods_agree_on_that_change's_sign": "yes", "methods_agree_on_the_lower_hollow": "yes", "barrier_from_the_lower_hollow_meV_per_cell": {"r²SCAN+rVV10": 21.46, "LDA": 29.4}, "barrier_from_the_lower_hollow_meV_per_A2": {"r²SCAN+rVV10": 1.818, "LDA": 2.566}, "barrier_from_the_higher_hollow_meV_per_cell": {"r²SCAN+rVV10": 8.18, "LDA": 4.71}, "largest_shear_stress_out_of_the_lower_hollow_MPa": {"r²SCAN+rVV10": 384.0, "optB86b-vdW": 406.0, "LDA": 503.0}}, "r²SCAN+rVV10_along_the_long_diagonal": {"shift_from_the_eclipsed_stacking_A": [0.0, 1.066, 2.132, 2.665, 3.198, 3.731, 4.264, 5.33], "energy_meV_per_cell": [62.58, 37.33, 0.0, 5.57, 7.55, -2.77, -13.29, 35.43], "spacing_A": [3.657, 3.406, 3.105, 3.144, 3.16, 3.09, 3.021, 3.386], "potential's_step_mV": [-125.0, -92.4, -17.9, -32.7, -55.5, -62.6, -55.3, -105.8]}, "r²SCAN+rVV10_structure_in_the_second_hollow": {"cell_A": [[3.1978, -1.8462, 0.0], [3.1978, 1.8462, 0.0], [0.0, 0.0, 24.0]], "fractional_positions": {"S": "0.0000 0.0000 0.3130; 0.6667 0.6667 0.4342; 0.3333 0.3333 0.5601", "Sn": "0.3333 0.3333 0.3736", "Zr": "0.0000 0.0000 0.6188", "Se": "0.6667 0.6667 0.6870"}}, "run_times": ["r²SCAN+rVV10 relaxation in VASP, 15 runs (3 to 6 atoms): 44 to 575 s each on 8 vCPUs (AMD EPYC, Intel Xeon).", "r²SCAN+rVV10 relaxation in VASP, 6 runs (6 atoms): 277 to 602 s each on 16 vCPUs (AMD EPYC, Intel Xeon).", "r²SCAN+rVV10 single point and bands in VASP, 2 runs (6 atoms): 149 to 228 s each on 16 vCPUs (AMD EPYC, Intel Xeon).", "r²SCAN+rVV10 single points in VASP, 2 runs (6 atoms): 529 to 725 s each on 8 vCPUs (AMD EPYC).", "rev-vdW-DF2 relaxation in VASP, 18 runs (3 to 6 atoms): 21 to 351 s each on 8 vCPUs (AMD EPYC, Intel Xeon).", "rev-vdW-DF2 single point and bands in VASP, 2 runs (6 atoms): 224 to 244 s each on 8 vCPUs (AMD EPYC).", "rev-vdW-DF2 single point and bands with spin–orbit coupling in VASP, 2 runs (6 atoms): 454 to 523 s each on 16 vCPUs (AMD EPYC).", "rev-vdW-DF2 single points in VASP, 2 runs (6 atoms): 111 to 328 s each on 8 vCPUs (AMD EPYC).", "optB86b-vdW relaxation in VASP, 18 runs (3 to 6 atoms): 22 to 604 s each on 8 vCPUs (AMD EPYC, Intel Xeon).", "optB86b-vdW single point and bands in VASP, 2 runs (6 atoms): 103 to 131 s each on 8 vCPUs (AMD EPYC).", "optB86b-vdW single points in VASP, 2 runs (6 atoms): 257 to 262 s each on 8 vCPUs (AMD EPYC).", "LDA relaxation in VASP, 18 runs (3 to 6 atoms): 16 to 730 s each on 8 vCPUs (AMD EPYC, Intel Xeon).", "LDA single point and bands in VASP, 2 runs (6 atoms): 97 to 110 s each on 8 vCPUs (AMD EPYC).", "LDA single points in VASP, 2 runs (6 atoms): 244 to 247 s each on 8 vCPUs (AMD EPYC).", "HSE06-D3(BJ) single point in VASP, 4 runs (6 atoms): 1,021 to 2,543 s each on 32 vCPUs (AMD EPYC, Intel Xeon).", "r²SCAN+rVV10 single points with spin in VASP, 2 runs (6 atoms): 277 to 311 s each on 8 vCPUs (AMD EPYC).", "r²SCAN+rVV10 single points of the layers, together and alone, in VASP, 2 runs (6 atoms): 217 to 289 s each on 8 vCPUs (AMD EPYC)."]}